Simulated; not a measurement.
{"formula": "Cu3Mn2F12·12H2O", "space_group": "P-1", "property": "relaxed structure and formation energy", "method": {"name": "r²SCAN+U (U = 1.7 eV on Mn)", "program": "dft", "known_error": "On oxides and halides with a U in our tests, it missed measured formation enthalpies by 0.03 eV per atom and volumes by 1% on average. Its competing phases and elements may have used any of our builds. Put on one zero, their energies agreed within 0.13 meV per atom in nine of ten, but about one magnetic run in fifty ended in another state."}, "notes": ["The hull is built from a list of measured and predicted phases of these elements, in the same method. Most of those were relaxed by a learned potential and then loosely by DFT, which in a few left the potential's cell as it was.", "The energies of the metals with a U, and of O₂, F₂ and Cl₂, each have a shift that is fitted to measured formation enthalpies.", "In our tests on fluorides of Cr and Co, the method favoured the metal's higher valence by about 0.2 eV per metal atom, which bears on the energy above the hull.", "The formation energy leaves out zero-point energy, which matters with so much hydrogen.", "A label such as Cu1 counts that element's sites, in the structure's order.", "Our list of phases has no other structure of this formula, so none was compared.", "r²SCAN binds monovalent Cu in oxides too weakly against divalent Cu and the metal, by about 0.1 eV for each Cu atom in our test against measurement. So it makes Cu₂O unstable against CuO and Cu, though the real one is stable.", "r²SCAN+U can choose the wrong magnetic order, or give one to a crystal that really has none."], "caution": "Some of these results are doubtful; see the notes after them.", "structure": {"cell": {"a": 7.455, "b": 7.535, "c": 8.091, "alpha": 89.66, "beta": 88.44, "gamma": 86.76}, "sites": [["Cu", "1a", 0, 0, 0], ["Cu", "1e", 0.5, 0.5, 0], ["Cu", "1f", 0.5, 0, 0.5], ["Mn", "1d", 0.5, 0, 0], ["Mn", "1g", 0, 0.5, 0.5], ["O", "2i", 0.0341, 0.2321, 0.1033], ["O", "2i", 0.0749, 0.0995, 0.7856], ["O", "2i", 0.2481, 0.966, 0.4496], ["O", "2i", 0.2561, 0.5142, 0.9071], ["O", "2i", 0.425, 0.5964, 0.2144], ["O", "2i", 0.4815, 0.2431, 0.4144], ["H", "2i", 0.0168, 0.2153, 0.7585], ["H", "2i", 0.022, 0.2261, 0.2272], ["H", "2i", 0.1571, 0.2657, 0.0802], ["H", "2i", 0.2067, 0.1098, 0.7755], ["H", "2i", 0.1649, 0.0712, 0.4392], ["H", "2i", 0.1801, 0.8796, 0.5126], ["H", "2i", 0.1677, 0.6118, 0.9316], ["H", "2i", 0.2573, 0.499, 0.7868], ["H", "2i", 0.2957, 0.6013, 0.2433], ["H", "2i", 0.3968, 0.3269, 0.4724], ["H", "2i", 0.4506, 0.2452, 0.2968], ["H", "2i", 0.4687, 0.7168, 0.2278], ["F", "2i", 0.0039, 0.235, 0.4128], ["F", "2i", 0.0873, 0.582, 0.2941], ["F", "2i", 0.2305, 0.4553, 0.5755], ["F", "2i", 0.2834, 0.902, 0.0274], ["F", "2i", 0.4029, 0.2217, 0.1009], ["F", "2i", 0.4218, 0.1033, 0.7707]], "relaxed_in": "r²SCAN+U (U = 1.7 eV on Mn)", "before_relaxation": {"source": "a measured one from the Crystallography Open Database", "space_group": "P-1", "cell": {"a": 7.558, "b": 7.568, "c": 8.168, "alpha": 89.72, "beta": 88.68, "gamma": 87.39}, "sites": [["Cu", "1a", 0, 0, 0], ["Cu", "1e", 0.5, 0.5, 0], ["Cu", "1f", 0.5, 0, 0.5], ["Mn", "1d", 0.5, 0, 0], ["Mn", "1g", 0, 0.5, 0.5], ["O", "2i", 0.0355, 0.231, 0.1041], ["O", "2i", 0.0752, 0.1019, 0.7884], ["O", "2i", 0.2492, 0.9651, 0.4563], ["O", "2i", 0.2594, 0.519, 0.9071], ["O", "2i", 0.423, 0.5961, 0.2128], ["O", "2i", 0.4762, 0.2448, 0.419], ["H", "2i", 0.0304, 0.1894, 0.7659], ["H", "2i", 0.0307, 0.2304, 0.1963], ["H", "2i", 0.1271, 0.2612, 0.0834], ["H", "2i", 0.1725, 0.1198, 0.7872], ["H", "2i", 0.1838, 0.0423, 0.4462], ["H", "2i", 0.1982, 0.8978, 0.5037], ["H", "2i", 0.2016, 0.6017, 0.9204], ["H", "2i", 0.2616, 0.5063, 0.8156], ["H", "2i", 0.3277, 0.597, 0.242], ["H", "2i", 0.4017, 0.3, 0.4584], ["H", "2i", 0.452, 0.2401, 0.3302], ["H", "2i", 0.4532, 0.6865, 0.2342], ["F", "2i", 0.0069, 0.2392, 0.414], ["F", "2i", 0.0891, 0.5813, 0.2977], ["F", "2i", 0.226, 0.4584, 0.5783], ["F", "2i", 0.2831, 0.9076, 0.0294], ["F", "2i", 0.4133, 0.222, 0.0939], ["F", "2i", 0.4257, 0.0958, 0.769]]}}, "values": {"formation_energy_eV_per_atom": -1.505, "energy_above_hull_meV_per_atom": 0, "band_gap_eV": 1.42, "gap_is_direct": false, "least_direct_gap_eV": 1.44, "density_g_per_cm3": 2.73, "volume_Å3_per_atom": 8.56, "magnetic_order": "ferrimagnetic", "kind_of_order_is_decided_in_this_method": false, "net_moment_μB_per_formula_unit": 5.0, "dimensions_of_bonding": 3, "is_polar": false, "nearest_neighbours_Å": {"O–H": 0.98, "H–F": 1.51, "Mn–F": 1.82, "Cu–O": 1.94}, "neighbours": {"Cu1, Cu2 and Cu3": "4 O at 1.94 to 1.98 Å and 2 F at 2.21 to 2.39 Å [CuO₄F₂ octahedron, uneven bonds, angles 82 to 98°]", "Mn1": "6 F (2 at 1.82, 2 at 1.96 and 2 at 2.09 Å) [MnF₆ octahedron, uneven bonds]", "Mn2": "6 F (2 at 1.85, 2 at 1.89 and 2 at 2.12 Å) [MnF₆ octahedron, uneven bonds]", "O1, O2, O3, O4, O5 and O6": "2 H at 0.98 to 1.01 Å (105 to 108° apart) and 1 Cu at 1.94 to 1.98 Å", "H1, H2, H4, H5, H9, H10, H11 and H12": "1 O at 0.98 to 1.01 Å, facing 1 F at 1.51 to 1.73 Å (O–H···F 168 to 179°)", "H3, H6 and H8": "1 O at 0.98 Å, facing 1 F at 1.75 to 1.86 Å (O–H···F 150 to 172°)", "H7": "1 O at 0.98 Å, facing 1 O at 1.88 Å (O–H···O 157°)", "F1": "1 H at 1.51 Å (bonded to another atom) and 1 Mn at 2.12 Å", "F2": "1 H at 1.61 Å (bonded to another atom) and 1 Mn at 1.89 Å", "F3": "2 H at 1.73 and 1.76 Å (bonded to other atoms) and 1 Mn at 1.85 Å", "F4": "1 Mn at 1.82 Å and 1 Cu at 2.21 Å (Mn–F–Cu 135°)", "F5": "1 H at 1.65 Å (bonded to another atom), 1 Mn at 1.96 Å and 1 Cu at 2.39 Å (Mn–F–Cu 120°)", "F6": "2 H at 1.60 and 1.62 Å (bonded to other atoms), 1 Mn at 2.09 Å and 1 Cu at 2.38 Å (Mn–F–Cu 130°)"}, "shortest_distances_of_other_pairs_Å": {"Cu–Mn": 3.73}, "lowest_mixture_of_other_formulas": [{"formula": "CuF2·2H2O", "space_group": "C2/m", "share_of_atoms": 0.509, "formation_energy_eV_per_atom": -1.364, "structure_is_from": "the Materials Project"}, {"formula": "MnF3·3H2O", "space_group": "P2_1/c", "share_of_atoms": 0.491, "formation_energy_eV_per_atom": -1.628, "structure_is_from": "the Materials Project"}], "energy_above_that_mixture_meV_per_atom": -12}, "measured": ["Measured at an unlisted temperature: a = 7.558 Å, b = 7.568 Å, c = 8.168 Å, α = 89.72°, β = 88.68° and γ = 87.39° (Nuñez et al., Journal of Solid State Chemistry 77, 240, 1988; COD 1530502). The relaxed volume is 2.8% smaller. In the measured cell, the relaxed fractional coordinates put every atom but H within 0.10 Å of its measured place, and every H within 0.29 Å. A measured place of H is often rough, above all where it was found with X-rays, which hardly see H and put it too near the atom that it is bonded to.", "Measured: volume 8.80 Å³/atom (diffraction)."], "notes_on_the_results": {"notes": ["DFT reaches this structure both by itself and after a learned potential has taken the relaxation's first steps. No distortion of lower symmetry was looked for, except any that an order of spins or orbitals brings, so the crystal may be unstable against one.", "Through its 4 O and 2 F, each Cu shares corners with 2 Mn. Through its 6 F, Mn1 shares corners with 6 Cu. Through its 6 F, Mn2 shares no corner.", "The formation energy is relative to fcc Cu, Mn's fitted energy, O₂'s fitted energy, H₂ molecules and F₂'s fitted energy.", "The relaxed crystal is itself among the listed phases, one from the Materials Project, and the Materials Project or the COD lists a sample in its space group.", "The magnetic order is undecided, since the lowest states are too close to rank with confidence.", "The gap depends on the order: in r²SCAN+U and on the same k-points, another state, with opposed spins and no net moment, has a gap that is 0.10 eV wider.", "Occupations of the d shells' natural orbitals, out of 1 for each spin, with U = 1.7 eV on Mn: Mn1, majority 1.00 × 2, 0.99 × 2, 0.37 and minority 0.21, 0.12, 0.08, 0.07, 0.05; Mn2, majority 1.00 × 2, 0.99 × 2, 0.35 and minority 0.21, 0.13, 0.08, 0.06 × 2.", "The electrons with a U may settle in several states, and this is the lowest that a search found in this cell.", "The band gap is indirect, from Γ to the zone-boundary point k = (0.5, 0.5, 0.5). Both edges of the gap belong to the majority spin. The least direct gap within one spin lies at Γ. Here k is in the reciprocal axes of the conventional cell.", "The crystal has moments on Cu, which has no U, and in our tests on such compounds the gap in r²SCAN+U was typically a third of HSE06's."]}, "run_times": {"relaxation_and_ground_state": ["The learned potential PET-OMat, first guess at the structure, which DFT may not use (53 atoms): 21 s on 4 vCPUs (AMD EPYC).", "r²SCAN+U single point, 31 runs (spin-polarised): from 11 s (53 atoms, 12 k-points, light settings) to 47 s (106 atoms, 12 k-points, light settings) on 16 vCPUs (AMD EPYC), summing to 15 min.", "r²SCAN+U search for the lowest filling of the orbitals, 3 runs (53 atoms, 8 k-points, spin-polarised, light settings): 22 to 88 s each on 16 vCPUs (AMD EPYC), summing to 2.5 min.", "r²SCAN+U relaxation, 6 runs (spin-polarised): from 59 s (53 atoms, 90 k-points, 2 steps) to 7.6 min (106 atoms, 45 k-points, 7 steps) on 16 vCPUs (AMD EPYC), summing to 13 min.", "r²SCAN+U single point with band energies, 2 runs (53 atoms, 90 k-points, spin-polarised): 50 s (bands at 30 k-points) and 1.7 min (bands at 114 k-points) on 16 vCPUs (AMD EPYC).", "Together these used 8.8 vCPU-hours."]}}